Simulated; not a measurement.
{"formula": "AgI2", "space_group": "P-1", "property": "refractive index and optical absorption", "method": {"name": "r²SCAN+rVV10 by independent particles, moved to HSE06's gap, without excitons, local fields, phonons or spin–orbit coupling", "program": "dft", "known_error": "In our tests on 54 crystals with direct gaps over 1.2 eV, it missed the refractive index measured below the gap by 3% on average, while Abbe numbers were about a quarter too high, and absorption near the edge was often only half the measured."}, "notes": ["Local fields would lower the index and the absorption most for light polarised perpendicular to its layers. In our tests on four layered semiconductors, that index less the one within the layers was 0.2 to 0.6 too high, so a large birefringence may be half the real one, and a small one many times too small or of the wrong sign. If p, d or f levels of I form a band edge, spin–orbit coupling mixes them, which can shrink the spread between polarisations.", "The onsets share the error of HSE06's gap. In our tests on 80 compounds of Cu or Ag, HSE06 missed the measured gap by 0.35 eV on average, and was usually too narrow.", "Coordinates of k are in the reciprocal axes of the conventional cell."], "caution": "Some of these results are doubtful; see the notes after them.", "values": {"refractive_index_at_long_wavelengths": 2.84, "electronic_permittivity": 9.02, "refractive_index_at_589_nm": 3.06, "refractive_index_at_589_nm_by_polarisation": {"at 50° from b": 4.53, "at 42° from b": 2.22, "at 35° from a": 2.42}, "birefringence_at_long_wavelengths": 2.132, "birefringence_at_589_nm": 2.307, "abbe_number": null, "onset_of_direct_absorption_at_1_per_μm_eV": 1.57, "onset_above_band_gap_eV": 0.07, "onset_of_direct_absorption_at_10_per_μm_eV": 1.65, "direct_absorption_at_589_nm_per_μm": 39, "efficiency_of_an_ideal_solar_cell_0.5_μm_thick_by_direct_absorption_percent": 29.2}, "structure": {"cell": {"a": 4.574, "b": 5.346, "c": 9.126, "alpha": 100.61, "beta": 101.2, "gamma": 98.26}, "sites": [["Ag", "2i", 0.212, -0.0012, 0.1376], ["I", "2i", 0.2233, 0.6728, 0.8509], ["I", "2i", 0.2899, 0.7871, 0.3999]], "relaxed_in": "r²SCAN+rVV10", "starting_structure": "a calculated one from the Alexandria database"}, "ground_state": {"method": "r²SCAN+rVV10", "program": "dft", "energy_above_hull_meV_per_atom": null, "magnetic_order": "none"}, "notes_on_the_results": {"notes": ["Every transition is moved up by 0.47 eV, which makes the least direct gap 1.57 eV, as in HSE06. The band gap in HSE06 is 1.50 eV, and without phonons nothing is absorbed between the two.", "The transition across r²SCAN+rVV10's least direct gap, at a point near k = (0.08, 0.13, 0.14), is allowed: its Kane energy 2|p|²/m is 3.87 eV, as a mean over polarisations.", "Some polarisation reaches 1 per μm at 1.57 eV, and at 2.00 eV all of them do, a spread of 0.43 eV. The first polarisation lies at 60° from b and the last at 40° from a, 86° apart.", "Up to 9 eV, the mean ε₂, smoothed by 0.1 eV, has peaks of 18 at 2.0 eV, 4.0 at 5.1 eV, 5.9 at 6.7 eV and 5.8 at 8.2 eV.", "Light of 589 nm lies above the direct gap, so the index there is the real part of a complex one, which we haven't tested and which can change fast with the wavelength. The mean index doesn't rise from 656 nm to 486, where it is 3.80 and 2.18, so it has no Abbe number.", "The mean indices, the absorption, its onsets and the efficiency are from n and k averaged over the three principal polarisations, whose permittivities are the eigenvalues of the complex tensor. The electronic permittivity is the mean of those eigenvalues in the static limit, and so needn't be the mean index squared. At 589 nm the three polarisations have indices of 2.19, 2.40 and 4.58, and coefficients 4πk/λ of 1.9, 4.7 and 109 per μm. The principal polarisations aren't all linear here, so their indices differ from those of linear ones, which give the birefringence. The onsets that are given for single polarisations are for linear ones, which needn't be these. Where the polarisations differ much, a real film or powder can be far from their mean, depending on its grains' size and orientation. Strong transitions at lower photon energies push at least one polarisation's ε₁ near or below zero there. Local fields and those transitions' lifetimes would move and weaken that resonance, so the values at this wavelength are only rough.", "Sunlight (AM1.5G) offers 29.0 mA/cm² above the band gap of 1.50 eV, of which a film 500 nm thick on a mirror, with no reflection at its front, absorbs 26.4 by direct transitions. With only the radiative loss of a perfect absorber with that gap, a film's efficiency would be 29.2%.", "Spin–orbit coupling, which is left out, narrows the least direct gap by 0.12 eV, and may move the onsets by as much.", "The remaining notes are on the crystal's structure and ground state.", "At its size, the gap in r²SCAN+rVV10 is typically 20 to 40% too narrow, by our tests, and can be under half the real one."]}, "run_times": {"this_property": ["HSE06 single point with band energies (6 atoms, 84 k-points, bands at 11 k-points): 26 s on 16 vCPUs (AMD EPYC).", "r²SCAN+rVV10 single point with independent-particle optics (6 atoms, 90 k-points, 90 bands, k·p interpolation between the k-points): 63 s on 4 vCPUs (AMD EPYC).", "r²SCAN+rVV10 single point with independent-particle optics (6 atoms, 90 k-points, 1 k-point for the optics, 11 empty bands): 28 s on 4 vCPUs (AMD EPYC).", "Together these used 13 vCPU-minutes."]}}